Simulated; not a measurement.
{"formula": "C9H5ClN2OS", "space_group": "P-1", "property": "spin–orbit splittings at the band edges", "method": {"name": "r²SCAN with spin–orbit coupling", "program": "dft", "known_error": "In our tests on 11 semiconductors with no atom heavier than tellurium, r²SCAN's split-off energies were typically 5% under the measured ones (in Carrier and Wei, arXiv:cond-mat/0403409), while its gaps are usually too narrow, and its spin splittings have had only one test against measurement (Sakano et al., arXiv:1205.3005)."}, "notes": ["The bands, and so the gap, were made self-consistent with spin–orbit coupling, with no atom moved.", "The crystal has an inversion, which with time reversal keeps every level twofold, so no band's spins are split.", "Coordinates of k are in the reciprocal axes of the conventional cell.", "The remaining notes are on the crystal's structure and ground state.", "In a crystal of molecules, the gap in r²SCAN+rVV10 was typically 35 to 45% narrower than by G₀W₀ in our tests."], "structure": {"cell": {"a": 4.429, "b": 9.115, "c": 11.934, "alpha": 110.66, "beta": 95.78, "gamma": 94.18}, "sites": [["C", "2i", 0.043, 0.2591, 0.4704], ["C", "2i", 0.0833, 0.2732, 0.8655], ["C", "2i", 0.0977, 0.3335, 0.389], ["C", "2i", 0.079, 0.7153, 0.7239], ["C", "2i", 0.117, 0.6095, 0.1379], ["C", "2i", 0.1846, 0.8656, 0.5542], ["C", "2i", 0.3021, 0.8396, 0.7481], ["C", "2i", 0.332, 0.9714, 0.1727], ["C", "2i", 0.3578, 0.9152, 0.6675], ["H", "2i", 0.0403, 0.6577, 0.7872], ["H", "2i", 0.1147, 0.1993, 0.7741], ["H", "2i", 0.2248, 0.9192, 0.4884], ["H", "2i", 0.2788, 0.4302, 0.4139], ["H", "2i", 0.3036, 0.3328, 0.9168], ["O", "2i", 0.4938, 0.087, 0.1482], ["N", "2i", 0.2777, 0.5146, 0.1361], ["N", "2i", 0.4045, 0.9633, 0.2781], ["S", "2i", 0.0609, 0.8493, 0.0556], ["Cl", "2i", 0.2754, 0.3257, 0.6091]], "relaxed_in": "r²SCAN+rVV10", "starting_structure": "a measured one from the Crystallography Open Database"}, "values": {"r²SCAN_gap_without_the_coupling_eV": 3.51, "r²SCAN_gap_with_the_coupling_eV": 3.51, "valence_top_at": "near k = (−0.5, 0.17, 0.17)", "conduction_bottom_at": "near k = (0.04, 0.22, 0.1)", "valence_spin_splitting_meV": 0, "valence_spin_splitting_coefficient_α_eV_Å": 0, "conduction_spin_splitting_meV": 0, "conduction_spin_splitting_coefficient_α_eV_Å": 0}, "ground_state": {"method": "r²SCAN+rVV10", "program": "dft", "energy_above_hull_meV_per_atom": 361, "magnetic_order": "none"}, "notes_on_the_results": {"notes": ["Without the coupling, neither edge is a threefold level that lies clear of the other bands, so no split-off energy is given.", "The remaining notes are on the crystal's structure and ground state.", "Its volume ends 7% smaller than in the measured structure from which it began. The calculation leaves out thermal and zero-point expansion."]}, "run_times": {"this_property": ["r²SCAN single point, 2 runs (38 atoms): 6 s (30 k-points) and 21 s (96 k-points) on 16 vCPUs (Intel Xeon).", "r²SCAN single point with band energies, 3 runs (38 atoms, 30 k-points): from 7 s (bands at 15 k-points) to 13 s (bands at 108 k-points) on 16 vCPUs (AMD EPYC), summing to 30 s.", "r²SCAN+SOC single point with band energies (38 atoms, 30 k-points, with a search for the band edges over many further k-points): 24 s on 16 vCPUs (AMD EPYC).", "Together these used 22 vCPU-minutes."]}}